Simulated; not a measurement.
{"formula": "FeCo3", "space_group": "P4/mmm", "property": "vacancy", "of": {"defect": "Co vacancy", "site": ["Co", "2g", 0, 0, 0.3781], "charge": 0}, "method": {"name": "r²SCAN supercell, relaxed in a fixed cell", "program": "dft", "known_error": "In 25 pure metals the vacancy's energy was 0.3 eV from the measured one on average and up to 1.1 eV off; no alloy or metallic compound was checked, and of magnetic compounds only two oxides, whose O vacancies were 0.3 and 0.9 eV too high."}, "notes": ["It is in a ferromagnetic supercell of 96 atoms that repeats every 10.2 Å.", "An element's sites are numbered in the order in which the structure lists them.", "The remaining notes are on the crystal's structure and ground state.", "r²SCAN puts the magnetic metals Cr, Fe and Co too low in energy beside many of their compounds, so one that has been made can seem unstable, most of all where that element is among its competing phases.", "r²SCAN can give a metal moments that are too large, or that the real one lacks, and can choose the wrong order."], "caution": "Some of these results are doubtful; see the notes after them.", "structure": {"cell": {"a": 2.817, "c": 11.271}, "sites": [["Fe", "2g", 0, 0, 0.1269], ["Co", "1c", 0.5, 0.5, 0], ["Co", "1d", 0.5, 0.5, 0.5], ["Co", "2g", 0, 0, 0.3781], ["Co", "2h", 0.5, 0.5, 0.2515]], "relaxed_in": "r²SCAN", "starting_structure": "a calculated one from the Alexandria database"}, "values": {"formation_energy_with_its_atom_put_in_its_element_eV": 1.62, "the_same_with_no_atom_moved_eV": 1.72, "element_as": "ferromagnetic fcc Co (space group Fm-3m, lower in r²SCAN than its usual form)", "change_of_net_moment_muB": -2.3}, "ground_state": {"method": "r²SCAN", "program": "dft", "energy_above_hull_meV_per_atom": 1, "magnetic_order": "ferromagnetic"}, "notes_on_the_results": {"notes": ["Of the sites that DFT relaxed, the cheapest is Co3.", "Relaxing moves the nearest atoms: 13 Co by 0.03 Å inwards on average; 1 Fe by 0.01 Å inwards.", "A learned potential (PET-OMat) finds the crystal itself ready to distort, which may be its own error, so DFT started from the undistorted crystal. Other minima weren't looked for, and one may be lower. Also relaxed: Co2, 0.12 eV higher (its largest move is Co's 0.06 Å); Co4, 0.22 eV higher (its largest move is Fe's 0.07 Å); Co1, 0.41 eV higher (its largest move is Fe's 0.07 Å). Part of that comparison is only on the relaxation's coarser k-points.", "The crystal lies above a mixture that has elemental Co, so Co's chemical potential in it may be above the element's, which would raise the energy by as much."]}, "run_times": {"this_property": ["The learned potential PET-OMat, relaxations of a supercell with a vacancy (95 atoms, 4 defect positions): 1.7 min on 16 vCPUs (AMD EPYC).", "r²SCAN relaxation in a fixed cell, 5 runs (18 k-points, spin-polarised): from 6.0 min (95 atoms, 5 steps) to 11 min (95 atoms, 4 steps) on 16 vCPUs (Intel Xeon), summing to 40 min.", "r²SCAN single point, 3 runs (spin-polarised): from 43 s (8 atoms, 1,728 k-points) to 36 min (95 atoms, 144 k-points) on 16 vCPUs (Intel Xeon), summing to 41 min.", "r²SCAN single point (8 atoms, 216 k-points, spin-polarised): 20 s on 4 vCPUs (Intel Xeon).", "r²SCAN single point (95 atoms, 144 k-points, spin-polarised): 21 min on 32 vCPUs (Intel Xeon).", "Together these used 33 vCPU-hours.", "Its runs, timed or not, include those on the perfect crystal, but not any shared ones behind its element's energy."]}}